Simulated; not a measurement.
{"formula": "Yb3BiRu4O14", "space_group": "R-3m", "property": "band gap", "method": {"name": "HSE06, without phonons or spin–orbit coupling", "program": "dft", "known_error": "In our one test on a magnet of a 4d or 5d metal HSE06's gap was about 2 eV wider than the measured one, and in 44 magnetic insulators of 3d metals it missed by 0.7 eV on average."}, "notes": ["The least direct gap is taken within one spin.", "Spin–orbit coupling, which is left out, may narrow or close this gap.", "In our tests on 266 insulators with bismuth, it took 0.45 eV off the gap in the median, and up to 1.7.", "HSE06 with spin–orbit coupling isn't set up here for magnets.", "Coordinates of k are in the reciprocal axes of the conventional cell.", "The remaining notes are on the crystal's structure and ground state.", "r²SCAN binds trivalent Yb too weakly, by about 0.6 eV for each Yb atom beyond its usual error, and divalent YbCl₂ by 0.4, in our tests against measurement. It also puts Yb's filled 4f levels too high, which narrows the gap of a compound of divalent Yb or closes it.", "The magnetic orders were compared without spin–orbit coupling, which is strong on Ru, and can change which is lowest.", "r²SCAN can give a metal moments that are too large, or that the real one lacks, and can choose the wrong order."], "caution": "Some of these results are doubtful; see the notes after them.", "structure": {"cell": {"a": 7.204, "c": 17.48}, "sites": [["Yb", "9d", 0.5, 0, 0.5], ["Bi", "3a", 0, 0, 0], ["Ru", "3b", 0, 0, 0.5], ["Ru", "9e", 0.5, 0, 0], ["O", "6c", 0, 0, 0.1297], ["O", "18h", 0.1375, 0.8625, 0.6943], ["O", "18h", 0.1398, 0.8602, 0.4447]], "relaxed_in": "r²SCAN", "starting_structure": "a guess, made by putting other elements into another crystal's structure, and relaxing or resizing it with learned potentials"}, "values": {"band_gap_eV": 1.12, "gap_type": "indirect", "least_direct_gap_eV": 1.36, "least_direct_gap_at": "zone-boundary point k = (0.5, 0, 0.5)", "band_gap_with_spin_orbit_eV": null}, "ground_state": {"method": "r²SCAN", "program": "dft", "energy_above_hull_meV_per_atom": 3, "band_gap_eV": 0.0, "band_gap_with_spin_orbit_eV": 0.0, "magnetic_order": "ferrimagnetic", "kind_of_order_is_decided_in_this_method": false}, "notes_on_the_results": {"notes": ["Both edges belong to the majority spin.", "HSE06 can hold up moments and open a false gap in a compound of a 4d or 5d metal that is really a metal, as many ruthenates and molybdates are.", "The structure was relaxed as a metal's, since r²SCAN leaves it no gap.", "The remaining notes are on the crystal's structure and ground state.", "The magnetic order is undecided, since the lowest states are too close to rank with confidence.", "In its magnetic order, a distortion shifts atoms by up to 0.03 Å, which is averaged out in the structure that is given.", "With an open 4f shell on Yb, the crystal may really have a gap: in our tests r²SCAN left none in NaYbS₂, to which HSE06 gave 2.2 eV."]}, "run_times": {"this_property": ["HSE06 single point with band energies (22 atoms, 4×4×4 k-mesh, bands at 9 k-points, spin-polarised): 15 min on 16 vCPUs (AMD EPYC)."]}}